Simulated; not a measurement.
{"property": "capture of carriers at a defect's level", "host": "β-Ga₂O₃", "formula": "Ga2O3", "space_group": "C2/m", "defect": "Ca on a site of Ga next to a vacancy of O", "symbol": "Ca_Ga–v_O", "level": "(+2/+1)", "lies_on": "site 1 of O's 3 kinds (3 Ga at a mean 1.91 Å in the crystal) and site 2 of Ga's 2 kinds (6 O at a mean 2.00 Å in the crystal)", "method": "Every value is calculated by DFT, and not measured, in our plane-wave PAW DFT code. Each is under its method's name: the screened hybrid HSE06; DD-r²SCAN, which is r²SCAN with a share of 1/ε∞ = 0.265 of unscreened exact exchange; the middle-range hybrid HISS; or plain r²SCAN, whose gap is too narrow. The cell has 170 sites, on r²SCAN's lattice, with one mean-value k-point and smooth cutoffs centred on 510 eV (HSE06 and HISS) and 540 eV (DD-r²SCAN and r²SCAN). Each charge's start came from a search of many sites, shapes and spins in r²SCAN and HSE06, on an earlier build. HSE06 relaxed those starts. To find two states that a downhill path joins, one charge's structure is then given the other charge and relaxed. Each method relaxed both states at those spins, and followed each along the line through the minima, with closed shells kept unpolarised. Lower electronic states were searched for at both minima's structures, and not at the other points. The points take a looser SCF tolerance than the default, which moved a test's energy by under 0.2 meV. Where the carrier leaves its orbital on the defect, the difference of the two curves is extended as a straight line. Levels have Kumagai and Oba's correction (Phys. Rev. B 89, 195205), and count from that method's own band edges. The ions beyond the cell are added, as a second vibration that a point charge displaces, to the relaxation energies, Huang–Rhys factors, light, barriers and cross-sections. Cross-sections follow Alkauskas, Yan and Van de Walle (Phys. Rev. B 90, 075202), on each method's anharmonic curves. All take HSE06's electron–phonon coupling with the bands within 26 meV of the edge, uncorrected for the cell's charge, and a point charge's Sommerfeld factor at HSE06's harmonic mean mass. That analysis is by our own code. There is no spin–orbit coupling, dispersion term, vibrational entropy or narrowing of the gap by vibrations.", "lab_check": {"result": "This kind missed most of the marks that were set before it was compared with measurements. Only its levels passed. The figures are HSE06's, mostly for Si, Ge and GaN, and no gate oxide or silicon nitride was checked.", "levels": "Passed in HSE06 and DD-r²SCAN, and missed in the other two. 55 of 57 were found, and missed by 0.13 eV on average (10% of the gap), and by up to 0.67. DD-r²SCAN's missed by 0.13, HISS's by 0.18 and r²SCAN's by 0.28. Differences within a host missed by 0.14 eV, which is 90% of their mean size, though those over 0.2 eV had the right sign in 93% of pairs. The only three in oxides (Ga₂O₃ and ZnO) were all about 0.4 eV too shallow (34 to 71% of their depth). HSE06's gaps of GaN and AlN are 8% too narrow, and the other hybrids' 5 to 16% too wide. Oxides' gaps may be further off.", "relaxation_energies": "Missed. 20 were too large by 0.17 eV on average (53% of the measured mean), as an offset and not a factor, and the other hybrids' were larger still. In GaN about 0.07 eV of that comes from how the measured ones are defined. Changes within a host were good to 28%, and those over 0.1 eV had the right sign in 96% of pairs. Ten phonon energies were 37% too low, largely as they leave out the ions beyond the cell.", "light": "Missed. All 16 energies were too low, by 0.45 eV on average (17%; DD-r²SCAN's missed by 12% and HISS's by 11%) and by up to 1.3 in ZnO, though changes over 0.2 eV within a host all had the right sign. Ten widths in GaN were within 11% on average, but their order was unreliable.", "cross_sections": "Missed badly. 30 of 44 got a value. The 16 that release under three times their relaxation energy were off by a median factor of 10, and by up to 10⁵. The other 14 were off by a median factor of about 6,000, and by up to 10¹⁰ or more, nearly all too low, as were all 7 at attractive centres.", "barriers": "Missed. The cross-sections' own had a value for only 11, which missed by 0.02 eV on average, or as much as their size. Of the 16 classical barriers on the curves, 8 were under 0.1 eV, and the rest were 0.12 to 2.3 eV. So a high barrier or a small cross-section here doesn't show that the real capture is slow."}, "known_error": "A random sample, of 69 levels of 25 defects, was repeated in HSE06 in a cell about twice as large, at one k-point. In gaps over 2 eV the levels moved by 0.3% of the gap on average, the relaxation energies by 1.5% of their mean and the barriers by 5% of theirs. In narrower gaps those were 1.3%, 7% and 27%, the last mostly in a few cases. Cross-sections typically moved under twofold, but at worst by over 10⁵ (in Ge). By the later, fuller set of those repeats, about one in nine distances between the minima, and one in seven Huang–Rhys factors, moved by 10% or more. Searching 26 crossings in all coordinates changed their barriers by about 20% of their mean, and lowered 5 by over 0.1 eV. In a small cell, VASP's HSE06 repeated 172 sums of the two relaxation energies to 0.3% of their mean in the wider gaps, and to 0.5% in the narrower. In one more it ended in another electronic state, and was 55% higher. A barrier that rests on an extended curve is rough. Searching 61 defects again, with three times the random moves, found a lower state at 7 of their 183 stable charges (4%).", "definitions": "Q is the mass-weighted distance along the straight line from the higher charge's minimum (x = 0) to the lower's (x = 1). A charge's relaxation energy is its energy at the other's structure above its own minimum. Its phonon energy is from the cell's curvature along Q about that minimum, and its Huang–Rhys factor counts the phonons in its relaxation. A barrier on the curves is the least classical energy at which the two states meet, with the carrier at its band's edge. Tunnelling or a crossing off the line can make a real activation energy far lower, and a repulsive centre's field adds to it. Marcus's is (released − λ)²/4λ, for the mean relaxation energy λ, where the two are within twofold. A capture is inverted if it releases more than the final charge's relaxation energy. Light's energies are vertical ones, between the level and that band's edge. They're given where they lie in the gap and both charges keep the carrier on the defect, and don't show that it glows. A width is at half height, for a Gaussian. It takes one vibration along the line for all those in the cell, and so is narrower than they would give wherever soft and stiff ones both take part. A cross-section is for direct capture by many phonons alone, into one final structure, and is the coefficient over √(3kT/m), with the density-of-states mass. It leaves out capture through excited or hydrogen-like states, other vibrations, Auger capture and light, so a real one can be far larger. The carrier is taken to be in its band, though many oxides trap holes by themselves. A host's atom between the sites, with an empty site beside it, has sometimes just swung aside by about 1 Å, with its bonds whole. A small v is a vacancy.", "notes_with_values_in_HSE06_unless_they_name_another_method": ["In this host HSE06 traps a hole with no defect, about 0.24 eV from its band's edge. So a defect binds one only by as much as its level is deeper than that.", "Some of these results are doubtful; see the notes after them."], "band_gap_eV": {"HSE06": 4.21, "DD-r²SCAN": 5.54, "HISS": 5.39, "r²SCAN": 3.02}, "level_above_valence_band_eV": {"HSE06": 0.24, "DD-r²SCAN": 1.02, "HISS": 0.85, "r²SCAN": -0.31}, "distance_between_the_minima_u½Å": {"HSE06": 2.86, "DD-r²SCAN": 3.12, "HISS": 3.43, "r²SCAN": 0.82}, "longest_move_of_an_atom_Å": {"HSE06": 0.2, "DD-r²SCAN": 0.22, "HISS": 0.25, "r²SCAN": 0.05}, "part_of_each_relaxation_energy_from_ions_beyond_the_cell_eV": 0.3, "states": [{"charge": 2, "net_spin_μB": 1, "structure_in_HSE06": "One Ga lies between the sites, with 4 O at 1.81 to 2.16 Å. One Ca lies on a 6-fold site of Ga, with 5 O at 2.12 to 2.37 Å. A 4-fold site of Ga is empty, 1.15 Å from the Ga and 3.02 Å from the Ca. A 3-fold site of O is empty, 2.97 Å from the Ga and 1.71 Å from the Ca. The two empty sites are 1.83 Å apart. Those two atoms are 4.01 Å apart.", "relaxation_is_a_rough_one_from_an_extended_curve_in": "HSE06 and r²SCAN", "relaxation_energy_eV": {"HSE06": 0.93, "DD-r²SCAN": 1.22, "HISS": 1.34, "r²SCAN": 0.36}, "phonon_energy_meV": {"HSE06": 28, "DD-r²SCAN": 29, "HISS": 28, "r²SCAN": 25}, "Huang_Rhys_factor": {"HSE06": 26.0, "DD-r²SCAN": 36.0, "HISS": 41.0, "r²SCAN": 6.2}}, {"charge": 1, "net_spin_μB": 0, "structure_in_HSE06": "One Ga lies between the sites, with 5 O at 1.82 to 2.33 Å. One Ca lies on a 6-fold site of Ga, with 5 O at 2.14 to 2.35 Å. A 4-fold site of Ga is empty, 1.13 Å from the Ga and 3.04 Å from the Ca. A 3-fold site of O is empty, 2.95 Å from the Ga and 1.74 Å from the Ca. The two empty sites are 1.83 Å apart. Those two atoms are 4.00 Å apart.", "relaxation_energy_eV": {"HSE06": 1.31, "DD-r²SCAN": 1.45, "HISS": 1.51, "r²SCAN": 0.41}, "phonon_energy_meV": {"HSE06": 34, "DD-r²SCAN": 33, "HISS": 32, "r²SCAN": 37}, "Huang_Rhys_factor": {"HSE06": 33.0, "DD-r²SCAN": 38.0, "HISS": 42.0, "r²SCAN": 6.7}}], "electron_capture": {"reaction": "Ca_Ga–v_O(+2) + e⁻ → Ca_Ga–v_O(+1)", "centre": "attractive", "energy_released_eV": {"HSE06": 3.97, "DD-r²SCAN": 4.52, "HISS": 4.54, "r²SCAN": 3.33}, "barrier_rests_on_an_extended_curve_in": "r²SCAN", "barrier_on_the_curves_eV": {"r²SCAN": "over 2.5"}, "Marcus's_barrier_eV": {"HSE06": 1.81, "DD-r²SCAN": 1.9, "HISS": 1.7, "r²SCAN": "over 2.5"}, "emitted_light_eV": {"HSE06": 2.66, "DD-r²SCAN": 3.07, "HISS": 3.03, "r²SCAN": 2.93}, "its_width_at_0_K_eV": {"HSE06": 0.56, "DD-r²SCAN": 0.57, "HISS": 0.56, "r²SCAN": 0.41}, "doubts_on_the_cross_section": "In HSE06 the capture releases over three times its relaxation energy, where one vibration gives far too little, and other routes usually take over. An attractive centre often captures much faster through its hydrogen-like states.", "direct_multiphonon_cross_section_at_300_K_cm²": {"HSE06": "under 1e-24", "DD-r²SCAN": "under 1e-24", "HISS": "under 1e-24", "r²SCAN": "under 1e-24"}, "in_HSE06": {"coupling_eV_per_u½Å": 0.0042, "coupling_taken_at": "Ca_Ga–v_O(+2)", "Sommerfeld_factor_at_300_K": 15.0}}, "hole_capture": {"reaction": "Ca_Ga–v_O(+1) + h⁺ → Ca_Ga–v_O(+2)", "centre": "repulsive", "energy_released_eV": {"HSE06": 0.24, "DD-r²SCAN": 1.02, "HISS": 0.85, "r²SCAN": -0.31}, "barrier_rests_on_an_extended_curve_in": "DD-r²SCAN", "barrier_on_the_curves_eV": {"DD-r²SCAN": 0.01, "HISS": 0.05}, "Marcus's_barrier_eV": {"HSE06": 0.17, "DD-r²SCAN": 0.02, "HISS": 0.06, "r²SCAN": 0.31}, "absorbed_light_that_frees_the_carrier_eV": {"HSE06": 1.55, "DD-r²SCAN": 2.47, "HISS": 2.36, "r²SCAN": 0.1}, "doubts_on_the_cross_section": "A point charge overstates the repulsion of so heavy or weakly screened a carrier.", "direct_multiphonon_cross_section_at_300_K_cm²": {"HSE06": 1.2e-21, "DD-r²SCAN": 4.3e-19, "HISS": 1.2e-19}, "its_range_among_the_hybrids_in_decades": 2.6, "in_HSE06": {"coupling_eV_per_u½Å": 0.036, "coupling_taken_at": "Ca_Ga–v_O(+2)", "Sommerfeld_factor_at_300_K": 1.4e-05, "coefficient_at_300_K_cm³_per_s": 7.5e-15, "cross_section_cm²": {"150 K": 1.8e-24, "450 K": 2.7e-20}, "its_activation_energy_near_300_K_eV": 0.22}}, "agreement_between_methods": {"the_level_lies": {"in the gap's lower half": "HSE06, DD-r²SCAN and HISS", "outside the gap": "r²SCAN"}, "the_lower_barrier_on_the_curves_is": {"the hole's": "HSE06, DD-r²SCAN, HISS and r²SCAN"}, "the_electron's_capture_is": {"inverted": "HSE06, DD-r²SCAN, HISS and r²SCAN"}, "the_hole's_capture_is": {"not inverted": "HSE06, DD-r²SCAN, HISS and r²SCAN"}, "range_of_λ_among_the_hybrids_as_percent_of_its_mean": 24}, "atoms_in_HSE06": {"orbital_that_takes_the_carrier": "By Löwdin's projections at x = 0.5 and one k-point, which can make like atoms differ, it has 66% on O7 (mostly p) and 10% on O13 (mostly p), and 4% on the half of the atoms that is furthest from the defect.", "bonds_and_near_distances_that_change_most_Å_from_+2_to_+1": ["O5–Ga5 2.406 → 2.224", "Ga4–O7 2.058 → 1.886", "Ga1–O5 2.164 → 2.327", "O7–Ca1 2.291 → 2.160", "O14–Ga4 1.973 → 2.100", "Ga3–O7 1.901 → 1.792", "Ga2–Ca1 3.219 → 3.252"], "shortest_distances_between_a_vacancy's_neighbours_Å": ["Ga–Ca 3.22 → 3.25 (3.04 in the perfect crystal)", "Ga–Ca 4.01 → 4.00 (3.30 in the perfect crystal)", "Ga–Ga 4.64 → 4.64 (3.30 in the perfect crystal)"], "columns": "atom | place at x = 0, in Å from the defect's middle | move to x = 1, in Å | moments at x = 0 and 1, in μB | Bader charges likewise", "nearest_atoms": ["Ga1 | -0.51 -0.34 -1.89 | 0.04 0.04 0.01 | 0.00 0.00 | 1.98 1.97", "Ca1 | 0.09 1.05 1.82 | -0.01 0.04 0.00 | 0.01 0.00 | 1.62 1.60", "O1 | -1.03 -1.85 -1.04 | -0.01 0.03 -0.03 | 0.00 0.00 | -1.33 -1.33", "O2 | -1.00 1.16 -0.95 | -0.03 0.01 -0.03 | 0.01 0.00 | -1.33 -1.34", "O3 | 1.29 -0.35 -2.28 | 0.03 -0.01 0.01 | 0.00 0.00 | -1.34 -1.34", "O4 | -2.02 1.17 1.69 | -0.03 -0.01 0.01 | 0.01 0.00 | -1.36 -1.36", "O5 | -2.49 -0.34 -2.76 | -0.12 -0.01 -0.05 | 0.00 0.00 | -1.36 -1.36", "O6 | 2.11 1.13 2.78 | 0.00 -0.02 0.03 | 0.00 0.00 | -1.38 -1.37", "O7 | 0.50 3.00 0.68 | 0.05 -0.07 0.09 | 0.79 0.00 | -0.82 -1.36", "O8 | -0.07 -0.52 3.48 | 0.00 -0.01 0.01 | 0.00 0.00 | -1.35 -1.35", "Ga2 | -0.01 -2.12 2.36 | -0.01 0.01 0.00 | 0.00 0.00 | 1.99 1.99", "O9 | -0.07 2.78 3.43 | 0.00 -0.01 0.04 | 0.01 0.00 | -1.35 -1.35", "O10 | -0.46 1.09 -3.79 | -0.01 -0.03 0.04 | 0.00 0.00 | -1.35 -1.35", "O11 | -0.46 -1.81 -3.84 | -0.01 0.00 0.02 | 0.00 0.00 | -1.35 -1.35", "Ga3 | -0.07 2.72 -1.11 | 0.06 0.02 0.19 | 0.01 0.00 | 1.98 1.97", "Ga4 | 0.05 4.33 2.18 | 0.03 -0.10 -0.13 | 0.01 0.00 | 2.06 2.05", "O12 | -2.37 1.18 4.49 | -0.01 -0.01 0.00 | 0.00 0.00 | -1.33 -1.33", "Ga5 | -4.76 -0.36 -3.56 | 0.06 0.00 0.01 | 0.00 0.00 | 2.04 2.04", "O13 | 2.82 4.14 -0.30 | 0.09 0.05 -0.04 | 0.06 0.00 | -1.30 -1.33", "O14 | -0.10 5.78 3.52 | 0.01 -0.02 -0.04 | 0.00 0.00 | -1.35 -1.34"]}, "curves_in_HSE06": {"columns": "x | Q in u½Å | the cell's energy in eV above its own minimum, of Ca_Ga–v_O(+2) | of Ca_Ga–v_O(+1). Brackets mark a point that the curve leaves out, as one charge's electrons are changing their state there or before it, and a dash one that wasn't obtained.", "points": ["-1.79 | -5.10 | 2.612 | 6.794", "-1.32 | -3.77 | 1.405 | 4.868", "-0.87 | -2.48 | 0.603 | 3.268", "-0.43 | -1.23 | 0.147 | 1.987", "0.00 | 0.00 | 0.000 | 1.009", "0.25 | 0.71 | 0.048 | 0.582", "0.50 | 1.43 | 0.183 | 0.265", "0.75 | 2.14 | 0.375 | 0.068", "1.00 | 2.86 | (0.534) | 0.000", "1.36 | 3.89 | (0.727) | 0.152", "1.71 | 4.89 | – | 0.616", "2.06 | 5.87 | – | 1.417", "2.41 | 6.87 | – | 2.619"]}, "host_crystal": {"primitive_cell_Å": ["0.0000 3.0398 0.0000", "-1.3888 0.0000 5.6410", "6.1283 -1.5199 0.0022"], "supercell_matrix": [[-2, -2, -1], [-4, 1, 0], [1, -1, -2]], "nearest_image_Å": 12.6, "means_over_directions_in_r²SCAN": {"optical_permittivity": 3.78, "static_permittivity": 11.0, "mean_longitudinal_optical_phonon_meV": 80}, "masses_of_one_band_and_valley_in_HSE06": {"electron": {"density_of_states": 0.27, "harmonic_mean": 0.27}, "hole": {"density_of_states": 3.7, "harmonic_mean": 3.6}}}, "notes_on_the_results": {"notes_with_values_in_HSE06_unless_they_name_another_method": ["This Ca_Ga–v_O(+2) lies 0.13 eV above the lowest that was found at that charge, which lies on site 1 of Ga's 2 kinds (4 O at a mean 1.84 Å in the crystal) and site 1 of O's 3 kinds (3 Ga at a mean 1.91 Å in the crystal). The level between the two charges' lowest states, which needs a change of site, is at 0.37 eV from the valence band's edge.", "In DD-r²SCAN the carrier changes its orbital on the defect between the minima. The curves keep to one orbital, so barriers beyond that change are less sure.", "In r²SCAN the level lies outside the gap, so one of the two charges would give up its carrier to a band."]}, "run_times": ["HSE06 relaxation and search for lower electronic states in our DFT code, 4 runs (169 atoms): 20 to 46 s each on one H100.", "HSE06 in our DFT code: both charges' relaxations, the points of both curves, and the searches for lower electronic states (169 atoms): 194 s on one H100.", "HSE06 relaxation of the perfect supercell, and band edges in the primitive cell, in our DFT code (170 atoms): 19 s on one H200.", "HSE06 electron–phonon couplings with the band edges in our DFT code (169 atoms): 175 s on one H100.", "DD-r²SCAN in our DFT code: both charges' relaxations, the points of both curves, and the searches for lower electronic states (169 atoms): 292 s on one H100.", "DD-r²SCAN relaxation of the perfect supercell, and band edges in the primitive cell, in our DFT code (170 atoms): 17 s on one H200.", "HISS in our DFT code: both charges' relaxations, the points of both curves, and the searches for lower electronic states (169 atoms): 336 s on one H100.", "HISS relaxation of the perfect supercell, and band edges in the primitive cell, in our DFT code (170 atoms): 51 s on one H200.", "r²SCAN in our DFT code: both charges' relaxations, the points of both curves, and the searches for lower electronic states (169 atoms): 965 s on 32 vCPUs (AMD EPYC 9755).", "r²SCAN relaxation of the perfect supercell, and band edges in the primitive cell, in our DFT code (170 atoms): 20 s on 32 vCPUs (AMD EPYC)."]}